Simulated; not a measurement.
{"formula": "Ba3ThSe7", "space_group": "Imm2", "property": "an insulator's band gap by Slater's half-occupation idea, a semilocal stand-in for GW", "method": {"name": "the DFT-1/2 method, starting from the crystal as relaxed in r²SCAN+rVV10", "program": "VASP 6.6.1; Quantum ESPRESSO 7.5 for the free atoms' tabulated potentials", "run_in": "PBEsol-1/2", "in_general": "Ferreira, Marques and Teles's method (2008) adds to PBEsol the change in an atom's potential on losing half an electron, cut off to give the widest gap. It is self-consistent, without spin–orbit coupling. Against Tran and Blaha's measured gaps (2017), ours average 0.3 eV too wide for 32 semiconductors (at worst 1.0), and too narrow for five wide-gap oxides (0.5), seven wide-gap halides (1.0), and copper(I) oxide and halides (0.9). Quantum ESPRESSO's atomic code gives that change in the potential, and VASP the levels. Our own scripts trim the change, add it to the PAW data, choose the shells and radii, and find the band edges.", "caveats": ["Its base functional and its rule for d shells were kept here partly because the alternatives overshot measured gaps further, and this crystal may have been among those compared."]}, "caution": "Some of these results are doubtful; see the notes after them.", "structure": {"cell": {"a": 5.825, "b": 12.484, "c": 9.534}, "sites": [["Ba", "2a", 0, 0, 0], ["Ba", "4d", 0, 0.2605, 0.2917], ["Th", "2b", 0, 0.5, 0.9072], ["Se", "2a", 0, 0, 0.3493], ["Se", "4c", 0.2955, 0, 0.699], ["Se", "4d", 0, 0.2664, 0.9479], ["Se", "4d", 0, 0.4046, 0.6113]], "relaxed_in": "r²SCAN+rVV10", "starting_structure": "a calculated one from the Materials Project"}, "values": {"band_gap_in_PBEsol-1/2_in_eV": 1.03, "excess_of_the_least_direct_gap_over_the_band_gap_in_PBEsol-1/2_in_eV": 0}, "notes_on_the_results": {"notes": ["Band gap in PBEsol-1/2, by VASP, on the structure that r²SCAN+rVV10 gave: 1.03 eV, direct, at a point near k = (0.5, 0, 0). Here k is in the reciprocal axes of the conventional cell.", "In plain PBEsol, the valence top's projection on the atoms' orbitals is 90% Se p. A quarter of an electron was taken from Se 4p, since its atoms are bonded to corrected atoms and share the hole with them.", "The radius was scanned on a coarser k-mesh, where plain PBEsol gives a gap of 0.86 eV. With Se 4p's potential cut off at 1.42, 1.66 and 1.94 Å, the gap is 0.98, 1.02 and 0.99 eV, so 1.68 Å was taken, at the peak of a curve through those.", "With the correction, the projection is 90% Se p at the valence top, and 81% Se p and 11% Se s at the conduction bottom. Both edges have much Se p in them. The correction lowers all of a shell's orbitals alike, so the method is unreliable for such a gap.", "Band gap in r²SCAN+rVV10 itself, by our DFT code in the ground state: 1.18 eV, indirect, from a point near k = (0.51, 0, 0) to the zone-boundary point k = (0.5, 0.5, 0)."], "on_the_method": {"caveats": ["With the correction, the projection is 90% Se p at the valence top, and 81% Se p and 11% Se s at the conduction bottom. Both edges have much Se p in them. The correction lowers all of a shell's orbitals alike, so the method is unreliable for such a gap."]}}, "run_times": {"this_calculation": ["VASP, PBEsol-1/2 ground state and band-edge search, with the coarser runs that choose the correction (11 atoms, 32 k-points): 3.4 min on 16 vCPUs (AMD EPYC)."]}}